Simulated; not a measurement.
{"formula": "ZrTa4Mo5", "space_group": "P4/mmm", "property": "plasma frequency and Fermi velocity", "method": {"name": "r²SCAN", "program": "The DFT code and BoltzTraP2 26.3.1", "known_error": "In our tests on 28 metals, its plasma frequencies missed the measured ones by 13% in the median and were mostly too high, most of all in the magnets Fe and FeSn, at 1.7 and 2.6 times the measured."}, "notes": ["BoltzTraP2 interpolated the bands from 1965 irreducible k-points. The sums over the Fermi surface are at 300 K, without spin–orbit coupling. The plasma frequency is Drude's, unscreened. All electrons are taken to have one mean free path λ, which isn't calculated. Correlations that make electrons heavier are left out."], "values": {"plasma_frequency_eV": 6.69, "rms_fermi_velocity_1e5_m_per_s": 5.82, "resistivity_times_mean_free_path_1e-16_ohm_m2": 7.24, "lowest_plasma_frequency_eV": 5.38, "highest_plasma_frequency_eV": 7.25, "resistivity_times_mean_free_path_along_best_axis_1e-16_ohm_m2": 6.13, "resistivity_times_mean_free_path_along_worst_axis_1e-16_ohm_m2": 11.3}, "structure": {"cell": {"a": 3.231, "c": 16.283}, "sites": [["Zr", "1a", 0, 0, 0], ["Ta", "2g", 0, 0, 0.204], ["Ta", "2g", 0, 0, 0.4017], ["Mo", "1d", 0.5, 0.5, 0.5], ["Mo", "2h", 0.5, 0.5, 0.108], ["Mo", "2h", 0.5, 0.5, 0.3032]], "relaxed_in": "r²SCAN", "starting_structure": "a calculated one from the Alexandria database"}, "ground_state": {"method": "r²SCAN", "program": "dft", "energy_above_hull_meV_per_atom": 52, "magnetic_order": "none"}, "notes_on_the_results": {"notes": ["The plasma frequency is 7.25 eV in the ab plane and 5.38 along c, with a root mean square of 6.69. On their own k-mesh, these sums have 0.86 states per eV and atom at the Fermi level.", "The resistivity times λ is 6.13 × 10⁻¹⁶ Ω m² in the ab plane and 11.3 along c, with a harmonic mean of 7.24."]}, "run_times": {"this_property": ["r²SCAN single point with band energies (10 atoms, 288 k-points, bands at 56 k-points): 19 s on 4 vCPUs (AMD EPYC).", "r²SCAN single point with band energies, 9 runs (10 atoms, 288 k-points): from 13 s (bands at 304 k-points) to 27 s (bands at 982 k-points) on 16 vCPUs (AMD EPYC), summing to 2.6 min.", "BoltzTraP2, band interpolation and Boltzmann transport, 5 runs (10 atoms, 15 bands): from 6 s (56 irreducible k-points) to 34 s (1,965 irreducible k-points) on 4 vCPUs, summing to 73 s.", "Together these used 49 vCPU-minutes."]}}